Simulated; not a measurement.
{"formula": "Ba2CuSi3", "space_group": "Fddd", "property": "relaxed structure and formation energy", "method": {"name": "r²SCAN", "program": "dft", "known_error": "On alloys and other crystals with few anions or none in our tests, it missed measured formation enthalpies by 0.05 eV per atom and volumes by 1.5% on average. Its competing phases and elements may have used any of our builds. Put on one zero, their energies agreed within 0.13 meV per atom in nine of ten, but about one magnetic run in fifty ended in another state."}, "notes": ["A learned potential took the relaxation's first steps, and DFT finished it. No distortion of lower symmetry was looked for, except any that an order of spins or orbitals brings, so the crystal may be unstable against one.", "The hull is built from a list of measured and predicted phases of these elements, in the same method. Most of those were relaxed by a learned potential and then loosely by DFT, which in a few left the potential's cell as it was.", "In our tests the cohesive energies of 22 transition metals missed by 0.4 eV per atom on average, and a compound carries its elements' errors in proportion.", "A label such as Ba1 counts that element's sites, in the structure's order.", "The formation energy is relative to bcc Ba, fcc Cu and diamond Si."], "caution": "Some of these results are doubtful; see the notes after them.", "values": {"formation_energy_eV_per_atom": -0.499, "energy_above_hull_meV_per_atom": 0, "cohesive_energy_eV_per_atom": 4.16, "band_gap_eV": 0.0, "states_at_fermi_level_per_eV_per_atom": 0.14, "unenhanced_sommerfeld_coefficient_mJ_per_K2_per_mol_of_atoms": 0.33, "density_g_per_cm3": 4.63, "volume_Å3_per_atom": 25.23, "magnetic_order": "none", "dimensions_of_bonding": 3, "is_polar": false, "nearest_neighbours_Å": {"Cu–Si": 2.4, "Si–Si": 2.41, "Ba–Si": 3.43}, "neighbours": {"Ba1": "8 Si (2 at 3.46, 2 at 3.47 and 4 at 3.49 Å), 4 Cu (2 at 3.47 and 2 at 3.49 Å) and 6 Ba at 4.17 Å", "Ba2": "10 Si at 3.43 to 3.53 Å, 2 Cu at 3.51 Å and 6 Ba at 4.17 Å", "Cu": "3 Si (1 at 2.40 and 2 at 2.41 Å) and 6 Ba (2 at 3.47, 2 at 3.49 and 2 at 3.51 Å)", "Si1": "1 Cu at 2.40 Å, 2 Si at 2.41 Å and 6 Ba (2 at 3.45, 2 at 3.49 and 2 at 3.51 Å)", "Si2": "2 Si at 2.41 Å, 1 Cu at 2.41 Å and 6 Ba at 3.43 to 3.53 Å"}, "lowest_mixture_of_other_formulas": [{"formula": "Ba3Si4", "space_group": "P4_2/mnm", "share_of_atoms": 0.713, "formation_energy_eV_per_atom": -0.513, "structure_is_from": "the Materials Project"}, {"formula": "BaCu9Si4", "space_group": "I4/mcm", "share_of_atoms": 0.259, "formation_energy_eV_per_atom": -0.218, "structure_is_from": "the Materials Project"}, {"formula": "BaSi2", "space_group": "Pnma", "share_of_atoms": 0.028, "formation_energy_eV_per_atom": -0.456, "structure_is_from": "the Materials Project"}], "energy_above_that_mixture_meV_per_atom": -64}, "structure": {"origin_choice": 2, "cell": {"a": 8.342, "b": 14.439, "c": 20.111}, "sites": [["Ba", "16g", 0.125, 0.125, 0.0006], ["Ba", "16g", 0.125, 0.125, 0.5023], ["Cu", "16f", 0.125, 0.2918, 0.125], ["Si", "16f", 0.125, 0.4577, 0.125], ["Si", "32h", 0.1257, 0.2915, 0.3738]], "relaxed_in": "r²SCAN", "before_relaxation": {"source": "a guess, made by putting other elements into another crystal's structure, and relaxing or resizing it with learned potentials", "space_group": "Fddd", "origin_choice": 2, "cell": {"a": 8.312, "b": 14.392, "c": 20.119}, "sites": [["Ba", "16g", 0.125, 0.125, 0], ["Ba", "16g", 0.125, 0.125, 0.501], ["Cu", "16f", 0.125, 0.2919, 0.125], ["Si", "16f", 0.125, 0.4579, 0.125], ["Si", "32h", 0.1241, 0.2913, 0.3743]]}}, "notes_on_the_results": {"notes": ["The states at the Fermi level are averaged over about 0.1 eV. Its bands overlap so little that this average may be what gives it most of them, so they and the Sommerfeld coefficient are only rough.", "Learned potentials relaxed some other structures of this formula and put them higher, and DFT didn't calculate them. The nearest is in space group P-6m2, and is estimated to lie about 135 meV per atom higher.", "The relaxed crystal is itself among the listed phases, one built by analogy with a form of Ba₂AgSi₃.", "No moments survive from a start with parallel spins.", "It has no gap, as the valence and conduction bands overlap, by at least 0.13 eV.", "Its bands, in r²SCAN, touch or overlap only slightly, and that functional can close a real gap."]}, "run_times": {"relaxation_and_ground_state": ["The learned potential PET-MAD, first guess at the structure, which DFT may not use (24 atoms): 13 s on 4 vCPUs (AMD EPYC).", "r²SCAN single point (24 atoms, 3×3×3 k-mesh, spin-polarised): 22 s on 4 vCPUs (Intel Xeon).", "r²SCAN single point, 3 runs (24 atoms): from 14 s (189 k-points) to 18 s (63 k-points, spin-polarised, light settings) on 16 vCPUs, summing to 47 s.", "r²SCAN relaxation (24 atoms, 63 k-points, 4 steps): 17 s on 16 vCPUs (Intel Xeon).", "r²SCAN single point with band energies, 3 runs (24 atoms, 84 k-points): from 26 s (bands at 21 k-points) to 37 s (bands at 77 k-points) on 16 vCPUs (Intel Xeon), summing to 93 s.", "Together these used 44 vCPU-minutes."]}}